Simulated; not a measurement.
{"material": "HfO2 with Tb on 18.8% of the cation sites and compensating vacancies on 4.69% of the O sites, stress-free", "series": ["HfO2 with 6 X on cation sites and 3 anion vacancies, in a cell of 32 formula units, stress-free: the element X changes", "Fluorite oxides with 6 Tb on cation sites and 3 anion vacancies, in a cell of 32 formula units, stress-free: the host changes", "HfO2 with 2n Tb on cation sites and n anion vacancies, in a cell of 32 formula units, stress-free: the number n changes"], "method": "Plane-wave PAW DFT in our DFT code, with static nuclei, in a neutral periodic cell of 32 formula units, Hf26Tb6O61. Structures were searched with the learned potential PET-MAD, which also proposed the steps, and relaxed on r²SCAN+rVV10's forces at the k-point (¼, ¼, ¼). Values in r²SCAN, PBEsol and LDA are each relaxed again in that functional, on its own lattice, and HSE06's are single points on the r²SCAN+rVV10 structures. Energies, gaps and charges are taken on four k-points that include Γ, after a search for lower electronic states, which also tries spin in the main method, and in the others if the gap is narrow. A gap is between the last filled and the first empty level there, a defect's included. The smooth cutoff is centred at 570 eV, or 510 eV in HSE06. The cell's edges are free and its angles held. The polar phase's long axis is a, its polar and spacer layers alternate along b, and its polar axis is c. Space groups are those of the pure oxides. The starting state was tested for a plateau by relaxing its atoms further, towards 0.001 eV/Å, and then its cell if they moved, and any fall of over 0.5 meV per formula unit was kept. The reversed states and any minimum on a route weren't tested so. The cations are in one fixed quasi-random arrangement. The 4f shell of Tb is held in the core. Coordinations are Hoppe's effective ones, with their weighted bond lengths. The dopants' and vacancies' sites aren't searched again in the reversed state, so it can differ in energy. Uniform reversal is a climbing elastic band on which the rows of anions along c are held in step, as is the ions' net shift along a and b. The atoms are otherwise free. A barrier is its top over the starting state. That top wasn't tested for a second unstable direction, so a lower way may lie beside it. The polarisation is half the charge that a reversal moves along c, by Berry phases. Those phases, and the images' and the reversed state's energies, are at (¼, ¼, ¼). The steepest slope is the field along c at which the band's own path would run downhill throughout. Nothing is relaxed in a field, so it only estimates the intrinsic coercive field. Real films switch by nuclei and moving walls, at lower fields.", "known_errors": ["The checks against measurements give mean differences, for r²SCAN+rVV10 unless another method is named. Our marks were set beforehand. A value's is in brackets, and changes between compositions or stresses have to be within 50% of their size, with 80% going the right way.", "The polarisation by the tetragonal route, against spontaneous ones inferred from Y-doped HfO2 films: 12% off on 3 values (mark 20%). This met our marks.", "That polarisation, against √3 times the remanent one of (111) HfO2 films with Ce, Y or Zr: 2.1 times as large on 5 values (mark 20%); the changes are 46% off; 2 of 2 go the right way. This missed our marks. A remanent value counts only the part of a film that is polar and switches.", "The steepest slope of a uniform reversal's energy against its polarisation, on the route where it's least, against the coercive fields along c of (111) HfO2 films with Ce, Y or Zr: 7.7 times as large on 5 values (mark 50%). This missed our marks. Films switch by nuclei and moving walls.", "Barriers have no measured values. Other dopants weren't checked, nor the effects of vacancies or strain.", "VASP's r²SCAN+rVV10 differs by 4% on 22 barriers (of 74 meV per formula unit on average).", "In undoped crystals, on 24 barriers (of 106 meV per formula unit on average), the differences from the RPA are 5% for r²SCAN+rVV10, 7% for r²SCAN, 5% for PBEsol, 9% for LDA and 12% for HSE06.", "The free path is searched twice, the second time harder, and the lower sound one is kept. ", "Our DFT code warns that the Berry phases' mesh is coarse, but 2×2×4 k-points changed 15 polarisations by 0.3% at most.", "Another quasi-random arrangement of the dopants changed 48 uniform barriers by 11% on average, and 37 meV per formula unit at most."], "doubts": ["Some of these results are doubtful; see the notes after them."], "starting_state": {"r²SCAN+rVV10": {"a_b_c_A": [5.223, 5.122, 5.109], "volume_per_cation_site_A3": 34.17, "by_element": {"Tb": {"coordination": 7.0, "bond_A": 2.325, "bader_charge_e": 2.21}, "Hf": {"coordination": 6.5, "bond_A": 2.123, "bader_charge_e": 2.72}, "O": {"coordination": 3.4, "bond_A": 2.147, "bader_charge_e": -1.38}}, "mean_anion_shifts_from_fluorite_A": {"tetragonal_along_a": 0.255, "polar_along_c": 0.189, "antipolar_along_c": 0.205}}, "gap_eV": {"r²SCAN+rVV10": 4.58, "HSE06": 5.72}}, "uniform_reversal": {"by the tetragonal structure": {"motion": "The threefold oxygens go back through their fluorite sites, and the same layers end polar.", "no_band_to_a_reversed_state": "In r²SCAN+rVV10 the reversed state distorted past our own limits for counting it as that phase, or changed its variant. It ended 0.37 Å rms from the pure polar phase, with 9 atoms over 0.7 Å from its sites, and 43% of the way to the antipolar phase.", "r²SCAN+rVV10": {"tetragonal_minimum": "a distorted one, in which only 68% of the Hf and Zr that could have eight bonds keep them", "anions'_mean_travel_against_the_cations_A": 0.122, "effective_charge_of_an_anion_over_that_travel_e": -1.9, "images": {"charge_switched_uC_per_cm2": [0.0, 3.3, 6.9, 11.6, 14.2, 17.6, 20.8], "energy_meV_per_formula_unit": [0.0, 3.6, 11.5, 16.0, 14.4, 8.6, 4.3], "largest_force_left_eV_per_A": 0.04}}, "top": {"r²SCAN+rVV10": {"a_b_c_A": [5.199, 5.126, 5.117], "volume_per_cation_site_A3": 34.09, "by_element": {"Tb": {"coordination": 7.3, "bond_A": 2.33, "bader_charge_e": 2.21}, "Hf": {"coordination": 6.4, "bond_A": 2.124, "bader_charge_e": 2.72}, "O": {"coordination": 3.3, "bond_A": 2.15, "bader_charge_e": -1.38}}, "mean_anion_shifts_from_fluorite_A": {"tetragonal_along_a": 0.209, "polar_along_c": 0.117, "antipolar_along_c": 0.128}}, "gap_eV": {"r²SCAN+rVV10": 4.68, "HSE06": 5.78}}}, "with the layers changing roles": {"motion": "The spacer layers turn polar as the polar ones turn into spacers. Halfway is the Pbcn structure, or the tetragonal one where the antipolar shift vanishes.", "no_band_to_a_reversed_state": "In r²SCAN+rVV10 the reversed state relaxed to a structure nearer to the tetragonal phase. It ended 0.33 Å rms from the pure tetragonal phase, with 1 atom over 0.7 Å from its sites, and 41% of the way to the polar phase."}, "across the cation planes": {"motion": "The threefold oxygens go on through a plane of cations, by the Pbcm structure. That moves charge the opposite way to the other two routes.", "no_band_to_a_reversed_state": "In r²SCAN+rVV10 the reversed state distorted past our own limits for counting it as that phase, or changed its variant. It ended 0.36 Å rms from the pure polar phase, with 7 atoms over 0.7 Å from its sites, and 38% of the way to the antipolar phase."}}, "notes_on_the_results": {"doubts": ["The cell that is listed as the polar phase is strongly distorted, and lies 37% of the way to the antipolar phase. The other energies count from it.", "In PBEsol, the polar phase distorted past our own limits for counting it as that phase, or changed its variant. It ended 0.36 Å rms from the pure polar phase, with 7 atoms over 0.7 Å from its sites, and 38% of the way to the antipolar phase.", "In LDA, the polar phase distorted past our own limits for counting it as that phase, or changed its variant. It ended 0.36 Å rms from the pure polar phase, with 7 atoms over 0.7 Å from its sites, and 38% of the way to the antipolar phase."]}, "run_times": ["tighter r²SCAN+rVV10 relaxations of the phases in our DFT code, 12 runs (93 atoms): 67 to 118 s each on 8 vCPUs (AMD EPYC 9755, Intel Xeon 6975P-C).", "one route's r²SCAN+rVV10 relaxations and elastic bands in our DFT code, with starts and steps from PET-MAD, 3 runs (93 atoms): 364 to 1,215 s each on 8 vCPUs (AMD EPYC 9755).", "r²SCAN+rVV10 single points in our DFT code, with a search for lower electronic states and Bader charges (93 atoms): 1,801 s on 8 vCPUs (AMD EPYC 9755).", "the phases, bands and saddle relaxed again in r²SCAN, in our DFT code, with steps from PET-MAD (93 atoms): 343 s on 8 vCPUs (AMD EPYC 9755).", "tighter r²SCAN relaxations of the phases in our DFT code (93 atoms): 260 s on 8 vCPUs (AMD EPYC 9755).", "r²SCAN single points in our DFT code, with a search for lower electronic states (93 atoms): 588 s on 8 vCPUs (AMD EPYC 9755).", "the phases, bands and saddle relaxed again in PBEsol, in our DFT code, with steps from PET-MAD (93 atoms): 177 s on 8 vCPUs (AMD EPYC 9755).", "tighter PBEsol relaxations of the phases in our DFT code (93 atoms): 141 s on 8 vCPUs (AMD EPYC 9755).", "PBEsol single points in our DFT code, with a search for lower electronic states (93 atoms): 179 s on 8 vCPUs (AMD EPYC 9755).", "the phases, bands and saddle relaxed again in LDA, in our DFT code, with steps from PET-MAD (93 atoms): 245 s on 8 vCPUs (AMD EPYC 9755).", "tighter LDA relaxations of the phases in our DFT code (93 atoms): 176 s on 8 vCPUs (AMD EPYC 9755).", "LDA single points in our DFT code, with a search for lower electronic states (93 atoms): 237 s on 8 vCPUs (AMD EPYC 9755).", "HSE06 single points in our DFT code, with a search for lower electronic states (93 atoms): 48 s on one H100.", "r²SCAN+rVV10 single points in our DFT code, with a search for lower electronic states and Berry phases (93 atoms): 529 s on 8 vCPUs (AMD EPYC 9755).", "r²SCAN+rVV10 single points in our DFT code, with a search for lower electronic states, 2 runs (93 atoms): 268 to 343 s each on 8 vCPUs (AMD EPYC 9755)."]}